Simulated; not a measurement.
{"formula": "CrMnFeGe", "space_group": "F-43m", "property": "optical response and colour of a metal", "method": {"name": "r²SCAN", "program": "dft", "known_error": "In our tests on 21 metals, its reflectance near 633 nm missed the measured one by 4 percentage points in the median, but by 19 to 28 in copper, TiN and AuAl₂, and in an earlier test by 38 in VN."}, "notes": ["The spectrum is that of independent particles, without local fields or spin–orbit coupling. The free electrons' damping isn't calculated, but taken as 0.1 eV. The transitions between bands are smeared by 0.1 eV, and their lifetimes, which would smooth peaks and dips, are left out.", "A reflectance is a flat surface's at normal incidence, and the colour is that of its mirror reflection in daylight. They and ε are means over polarisations. The film is free-standing and has that mean ε, and the sunlight is AM1.5G. The sphere is far smaller than the wavelength, and a value for a range is a mean over photon energy. The dip is the lowest clear local minimum from 390 to 750 nm, and its place is only rough.", "These are the figures of the magnetic order that is given, and can change much with that order. The plasma energy and colour can be far off if the moments are false.", "The lowest plasmon is taken as the first energy at which ε₁ rises through zero with an ε₂ under 2, or under 5 if that zero is sharp. The strongest peak of energy loss can lie far higher. Over 8 eV ε₁ often grazes zero, so the plasmon can be many eV wide, and another zero could have counted. Its energy hasn't been tested against measurement.", "The remaining notes are on the crystal's structure and ground state.", "r²SCAN puts the magnetic metals Cr, Fe and Co too low in energy beside many of their compounds, so one that has been made can seem unstable, most of all where that element is among its competing phases.", "r²SCAN can give a metal moments that are too large, or that the real one lacks, and can choose the wrong order."], "values": {"unscreened_plasma_energy_of_free_electrons_eV": 3.26, "lowest_plasmon_eV": 19.54, "interband_onset_eV": null, "reflectance_percent": {"450 nm": 49, "550 nm": 51, "633 nm": 47, "650 nm": 46}, "permittivity_at_633_nm": {"ε1": 20, "ε2": 15}, "dip_in_reflectance": {"wavelength_nm": 460, "reflectance_percent": 49}, "interband_ε2": {"0.5 eV": 24, "0.75 eV": 12, "1 eV": 9.9, "1.25 eV": 7.5, "1.5 eV": 13, "2 eV": 16, "3 eV": 22, "5 eV": 8.8}, "colour_CIELAB": {"L*": 77, "a*": -6, "b*": 1, "C*": 6}, "sunlight_absorbed_by_an_opaque_piece_percent": 53, "daylight_through_a_10_nm_film_percent": 18, "absorption_of_a_small_sphere_in_water_um2_per_um3": {"400 to 700 nm": 7.5, "700 to 1350 nm": 3.9}, "mean_interband_ε2_from_800_to_2500_nm": 12}, "structure": {"cell": {"a": 5.868}, "sites": [["Cr", "4a", 0, 0, 0], ["Mn", "4c", 0.25, 0.25, 0.25], ["Fe", "4b", 0.5, 0.5, 0.5], ["Ge", "4d", 0.75, 0.75, 0.75]], "relaxed_in": "r²SCAN", "starting_structure": "a calculated one from the Open Quantum Materials Database"}, "ground_state": {"method": "r²SCAN", "program": "dft", "energy_above_hull_meV_per_atom": 70, "magnetic_order": "ferrimagnetic"}, "notes_on_the_results": {"notes": ["The mean ε₁ first rises through zero at 0.77 eV, but with an ε₂ of 14 that is too damped to count as a plasmon. The lowest zero that is sharp, or has little loss, is the plasmon at 19.54 eV.", "Up to 8 eV, the mean ε₂ of the transitions between bands has local peaks of 31 at 2.4 eV and 28 at 3.2 eV. It is already over 1 at 0.3 eV, the lowest energy that is looked at, so no onset is given. A clear window, in which it stays under 1 just above the plasmon, is looked for only where the plasmon lies under 5 eV.", "Between 0.5 and 5 eV, a small sphere of it in water absorbs with its most prominent peak at 0.82 eV, where its cross-section for each volume is 5.6 μm² per μm³ and ε is 2.0 + 13i. By 5 eV that cross-section has risen further, to 56. The sphere's plasmon needs ε₁ near −3.5 and a small ε₂."]}, "run_times": {"this_property": ["r²SCAN single point with independent-particle optics (4 atoms, 16×16×16 k-mesh, 63 bands, k·p interpolation between the k-points, spin-polarised): 93 s on 4 vCPUs (AMD EPYC)."]}}